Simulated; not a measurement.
{"formula": "SrCrO4", "space_group": "P2_1/c", "property": "refractive index and optical absorption", "method": {"name": "r²SCAN by independent particles, moved to HSE06's gap, without excitons, local fields, phonons or spin–orbit coupling", "program": "dft", "known_error": "In our tests on 54 crystals with direct gaps over 1.2 eV, it missed the refractive index measured below the gap by 3% on average, while Abbe numbers were about a quarter too high, and absorption near the edge was often only half the measured."}, "notes": ["The chromate ion also absorbs light below this gap, by an excitation within the ion, so the gap is no edge of absorption. The onsets and the Abbe number are then too high, and the index too low.", "The onsets share the error of HSE06's gap. We have no test on chromates, and in our tests on 35 oxides of other early transition metals with wide gaps, HSE06 lay 1.0 eV above the measured edge of absorption on average.", "Coordinates of k are in the reciprocal axes of the conventional cell.", "The remaining notes are on the crystal's structure and ground state.", "In a chromate or an alkali metal's vanadate, the gap in r²SCAN can be too wide, as four were by 15 to 23% in our tests."], "values": {"refractive_index_at_long_wavelengths": 2.03, "electronic_permittivity": 4.11, "refractive_index_at_589_nm": 2.1, "refractive_index_at_589_nm_by_polarisation": {"along b": 2.06, "nearly perpendicular to the ab plane": 2.08, "at 6° from a": 2.15}, "birefringence_at_long_wavelengths": 0.082, "birefringence_at_589_nm": 0.091, "abbe_number": 19, "onset_of_direct_absorption_at_1_per_μm_eV": 4.31, "onset_above_band_gap_eV": 0.03, "onset_of_direct_absorption_at_10_per_μm_eV": 4.42, "direct_absorption_at_589_nm_per_μm": 0, "efficiency_of_an_ideal_solar_cell_0.5_μm_thick_by_direct_absorption_percent": 0.0}, "measured": ["The measured optical gap is 2.45 eV, taken as an indirect gap, at an unstated temperature, by optical absorption, on a single crystal, taken here to be of the form with space group P2_1/c (Gleissner et al., arXiv:1610.06738, 2016).", "A measured optical gap includes the effect of vibrations, which usually narrow it, by as much as 1 eV in the widest gaps. The exciton's binding lowers it too, and only some calculations include that. It can lie above a calculated one where the gap is indirect or forbidden, or where it is read from a Tauc plot, which depends on the kind of transition that is assumed.", "Measured: refractive index 2.01."], "structure": {"cell": {"a": 6.734, "b": 7.392, "c": 8.594, "beta": 126.55}, "sites": [["Sr", "4e", 0.1709, 0.1579, 0.273], ["Cr", "4e", 0.3119, 0.6653, 0.1972], ["O", "4e", 0.1197, 0.6618, 0.6198], ["O", "4e", 0.2005, 0.5047, 0.257], ["O", "4e", 0.3299, 0.6019, 0.0239], ["O", "4e", 0.4072, 0.2204, 0.1217]], "relaxed_in": "r²SCAN", "starting_structure": "a measured one from the Crystallography Open Database"}, "ground_state": {"method": "r²SCAN", "program": "dft", "energy_above_hull_meV_per_atom": 0, "magnetic_order": "none"}, "notes_on_the_results": {"notes": ["Every transition is moved up by 1.15 eV, which makes the least direct gap 4.31 eV, as in HSE06. The band gap in HSE06 is 4.28 eV, and without phonons nothing is absorbed between the two.", "The transition across r²SCAN's least direct gap, at a point near k = (0.5, 0.09, 0), is weak: its Kane energy 2|p|²/m is 0.20 eV, as a mean over polarisations. That is summed over the 2 transitions within about 0.03 eV of the lowest. The first transition at that point whose mean Kane energy is 1 eV or more lies 0.70 eV higher.", "The polarisations' onsets lie close together: their spread, from where one reaches 1 per μm to where all do, is 0.05 eV.", "Up to 11 eV, the mean ε₂, smoothed, has peaks of 7.3 at 4.9 eV, 5.1 at 6.7 eV, 6.2 at 8.0 eV and 3.3 at 9.8 eV."]}, "run_times": {"this_property": ["HSE06 single point with band energies (24 atoms, 20 k-points, bands at 5 k-points): 86 s on 16 vCPUs (AMD EPYC).", "r²SCAN single point with independent-particle optics, 2 runs (24 atoms, 48 k-points): 28 s (1 k-point for the optics, 79 empty bands) and 7.6 min (113 empty bands) on 4 vCPUs (AMD EPYC).", "Together these used 55 vCPU-minutes."]}}